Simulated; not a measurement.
{"formula": "Mn3Sn2", "space_group": "Pnma", "property": "surface energy and work function", "of": {"face": "(1 0 1)", "termination": "Sn, with 2 Mn at 0.58 Å beneath it as cut"}, "method": {"name": "r²SCAN on a slab", "program": "dft", "known_error": "In our r²SCAN tests on four faces of Fe and Ni, work functions were 0.25 to 1.0 eV too low, and Fe's mean surface energy matched measurement; other magnets' are untested."}, "notes": ["The slab was started in the crystal's magnetic order, and no other was tried at the face.", "The surface stress is rough: in our test on one face of a metal, it went from 0.8 to 1.9 N/m with the mesh and the thickness.", "The moments are sizes, for each element's outermost atoms, however deep those lie. Each is within a sphere whose radius is about 0.4 of its atom's shortest bond, so a change in that bond at the face changes the value by that alone.", "The cut breaks 21.7 Mn–Sn (2.67 to 2.89 Å), 6.2 Mn–Mn (2.88 Å) and 6.2 Sn–Sn (3.38 Å) bonds per nm², for the two new faces together.", "The slab is bare and stoichiometric. A learned potential (PET-OMat) chose its cut and starting positions, from which r²SCAN relaxed it. A reconstruction may have been missed, and no other thickness was tried.", "The values leave out spin–orbit coupling.", "The remaining notes are on the crystal's structure and ground state.", "r²SCAN can give a metal moments that are too large, or that the real one lacks, and can choose the wrong order.", "r²SCAN's large moments on Mn made several metals' volumes over 5% too large in our tests."], "caution": "The crystal's structure or ground state is in some doubt; see the notes after the results.", "values": {"surface_energy_J_per_m2": 1.0, "work_function_eV": 4.4, "tensile_surface_stress_averaged_over_directions_N_per_m": 0.1, "outer_atoms_move_out_from_slab_middle_A": {"Sn": 0.03}, "moment_within_spheres_of_topmost_atoms_μB": {"Mn": 4.12}, "their_moment_within_spheres_in_the_crystal_μB": {"Mn": 3.72}}, "structure": {"cell": {"a": 7.609, "b": 5.597, "c": 8.669}, "sites": [["Mn", "4c", 0.0892, 0.25, 0.1209], ["Mn", "8d", 0.2339, 0.5074, 0.8691], ["Sn", "4c", 0.4019, 0.25, 0.6408], ["Sn", "4c", 0.4388, 0.25, 0.0954]], "relaxed_in": "r²SCAN", "starting_structure": "a calculated one from the Materials Project", "slab": {"atoms": 40, "thickness_A": 11.4, "surface_cell": {"a": 5.6, "b": 11.53, "gamma": 90.0}}}, "ground_state": {"method": "r²SCAN", "program": "dft", "energy_above_hull_meV_per_atom": 0, "magnetic_order": "ferromagnetic", "kind_of_order_is_decided_in_this_method": false}, "notes_on_the_results": {"notes": ["The remaining notes are on the crystal's structure and ground state.", "Learned potentials relaxed some other structures of this formula and put them higher, and DFT didn't calculate them, so one may still be lower.", "The magnetic order is undecided, since the lowest states are too close to rank with confidence."]}, "run_times": {"this_property": ["The learned potential PET-OMat, first guess at the structure, which DFT may not use (20 atoms): 9 s on 4 vCPUs (AMD EPYC).", "The learned potential PET-OMat, screening and relaxations of candidate slabs, 3 runs (at most 96 atoms): from 70 s (1 face) to 2.6 min (12 faces) on 16 vCPUs (AMD EPYC), summing to 5.0 min.", "r²SCAN relaxation in a fixed cell, 5 runs (40 atoms, spin-polarised, cell with vacuum): from 88 s to 3.4 min (both of those: 35 k-points, 5 steps) on 16 vCPUs (AMD EPYC), summing to 12 min.", "r²SCAN single point, 8 runs (spin-polarised): from 65 s (20 atoms, 630 k-points) to 4.0 min (40 atoms, 80 k-points, cell with vacuum) on 16 vCPUs (AMD EPYC), summing to 18 min.", "Together these used 9.4 vCPU-hours.", "These runs were for 5 cuts of its faces together."]}}